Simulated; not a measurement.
{"step": "N(CH3)2* → CH3NCH2* + H*", "face": "ScSi(010)", "about": "Part of a network of reactions for the thermal atomic layer deposition of ScSi on itself. The slab was cut from the crystal at rev-vdW-DF2's lattice (a = 3.975, b = 9.870, c = 3.658 Å), and is 7.6 Å thick, with its lowest 50% of atoms held and Sc and Si outermost. In rev-vdW-DF2 it had the lowest surface energy of 26 endings of 9 low-index faces that aren't polar, each in its smallest cell, at chemical potentials midway between those of the film's equilibria with its two neighbouring solids. In rev-vdW-DF2's tests of this slab with Cl, CO and an adatom, a finer k-mesh than the energies' moved an energy of adsorption by up to 0.01 eV (0.6%), a wider cell (where the site was the same) by 0.007 eV (0.3%), and more held layers by 0.02 eV (1.1%), where the percentages are of those energies' mean size. Its low work function can bring the program's warning of density in the vacuum, but 7.5 Å more vacuum moved the energies of HN(CH₃)₂, CH₃ and Br by at most 0.001 eV (0.1% of their binding).", "method": "Plane-wave PAW DFT in our DFT code. rev-vdW-DF2 made the structures and vibrations, from starts that learned potentials proposed, and r²SCAN+rVV10, optB88-vdW and RPBE are single points on those structures. optB88-vdW is close kin to rev-vdW-DF2, so their agreement shows little, and RPBE has no dispersion, so it binds large fragments too weakly. A star marks what is adsorbed. Each fragment is alone in its cell on a clean face, where a film that grows is crowded and rough. Energies are electronic, with no zero-point energy unless they say so. The slab is Sc32Si32, with its lowest 32 atoms held, in a cell of 1.16 nm² by 25 Å, with a dipole correction. Its k-mesh is 2×2 shifted for structures and 3×3 for energies, which are extrapolated from a Gaussian smearing of 0.2 eV. Each energy had a search for lower electronic states. rev-vdW-DF2's also tested for a magnet, and the other methods have spin only where it found one. Wavenumbers are with the slab held still, so by the reduced mass the stretch of a bond to one of its atoms is too low, by up to about half where that atom is much the lighter. Reactants and products are each at their lowest found, and apart, from runs that aren't among those timed here. Atoms count as bonded within 1.22 times the sum of their covalent radii plus 0.1 Å, and hollows of different stacking aren't told apart.", "search": "The learned potential PET-MAD began 18 scans and 40 guesses with the bonds half made, and refined the lowest, which it also tried at 24 other places. Another learned potential climbed from 32 copies of the lowest tops. DFT tried 4 of the lowest paths, and a lower one may exist. Moves between sites and conformers are taken to be faster than the step. One calculator jumped between all these structures, which is the likely cause of any warning on its trajectory's energy.", "known_errors": ["Against 15 barriers of small molecules on Ru, Rh, Ir and NiAl, derived from measurements (three are those of functionals that match molecular beams, one of them RPBE), the mean absolute error was 0.41 eV (46% of the mean size) in rev-vdW-DF2, 0.50 (55%) in r²SCAN+rVV10, 0.35 (39%) in optB88-vdW and 0.16 (18%) in RPBE. On average rev-vdW-DF2 put the 7 from the gas 0.56 eV (77%) too low, the 5 splittings on the surface 0.29 eV (31%) too low and the 3 recombinations 0.28 eV (22%) too high. In rev-vdW-DF2, 29 differences between them of over 0.2 eV (0.87 on average) were 58% off, and 86% had the right sign. So rev-vdW-DF2 missed our pass mark (0.2 eV and 25%, with differences under 50% off and 85% right in sign). RPBE met it. Trends between faces are barely tested. No measured case had a halogen, a precursor or a large ligand, or was on Mo or a silicide.", "A random 162 steps were searched again on PET-MAD alone, about three times as hard and from another seed. In rev-vdW-DF2 its top was over 0.1 eV lower (about 14% of a typical barrier) in 24, and that much higher in 11. Only 10 of the lower ones were converged saddles that lead to the products, and those were at most 0.5 eV lower.", "As a test of the program alone, VASP made r²SCAN+rVV10 single points on the same structures for 1099 steps of smaller fragments without spin. Its barriers differed from our DFT code's by a mean 0.004 eV (0.6% of their mean size), and by at most 0.03."], "outcome": "The top is a saddle that was converged on DFT's forces, with a negative curvature along its mode. DFT relaxations from its two sides gave the structures before and after it. Those could stop at 0.05 eV/Å, so either may be a shelf and no true minimum.", "top_above_the_reactants_eV": {"rev-vdW-DF2": 0.97, "r²SCAN+rVV10": 1.07, "optB88-vdW": 1.0, "RPBE": 1.15, "range": "0.18 eV, 17% of their mean size (0.10 eV without RPBE)"}, "reaction_energy_eV": {"rev-vdW-DF2": 0.26, "r²SCAN+rVV10": 0.28, "optB88-vdW": 0.25, "RPBE": 0.3, "range": "0.05 eV, 18% of their mean size (0.03 eV without RPBE)", "signs": "agree"}, "rates": {"about": "By transition-state theory, at kT/h over the highest in free energy of the top and the two sides, with no tunnelling, diffusion or count of equivalent paths. Where two fragments meet, a constant is per site, and is to be multiplied by both coverages. The adsorbate's atoms vibrate harmonically on a rigid slab, with imaginary modes and those under 50 cm⁻¹ raised to that, which understates the entropy of what is loosely bound.", "°C": [200, 300, 400], "forward": {"rev-vdW-DF2_zero_point_change_to_the_top_eV": -0.19, "rev-vdW-DF2_prefactor_over_the_top_at_300_°C_per_s": "4.3e+12", "log10_rate_constant_per_s": {"rev-vdW-DF2": [4.3, 5.8, 6.9], "r²SCAN+rVV10": [3.2, 4.9, 6.1], "optB88-vdW": [4.0, 5.5, 6.6], "RPBE": [2.3, 4.2, 5.5], "range": [2.0, 1.6, 1.4], "range_without_RPBE": [1.1, 0.9, 0.8]}}, "backward": {"rev-vdW-DF2_zero_point_change_to_the_top_eV": 0.02, "rev-vdW-DF2_prefactor_over_the_top_at_300_°C_per_s": "7.4e+12", "log10_rate_constant_per_s": {"rev-vdW-DF2": [5.1, 6.4, 7.4], "r²SCAN+rVV10": [4.3, 5.8, 6.9], "optB88-vdW": [4.6, 6.1, 7.1], "RPBE": [3.5, 5.2, 6.3], "range": [1.6, 1.2, 1.1], "range_without_RPBE": [0.8, 0.6, 0.5]}}}, "in_rev-vdW-DF2": {"apart": {"N(CH3)2*": "N to 2 Sc", "CH3NCH2*": "C to 2 Sc; N to 1 Sc", "H*": "H to 2 Sc"}, "along_the_path": {"before": {"eV_against_the_top_on_the_structures_mesh": -0.89, "parting_C6–H8_Å": 1.12, "bonded": "C to 1 Sc; N to 1 Sc"}, "top": {"eV_against_the_top_on_the_structures_mesh": 0.0, "parting_C6–H8_Å": 1.92, "bonded": "N to 1 Sc; H to 1 Sc"}, "after": {"eV_against_the_top_on_the_structures_mesh": -0.2, "parting_C6–H8_Å": 3.55, "bonded": "N to 1 Sc; H to 2 Sc"}}, "at_the_top": {"bonds_to_the_slab_Å": {"N5–Sc(s)": [2.26], "H8–Sc(s)": [2.07]}, "own_bonds_Å": {"C1–H2": 1.1, "C1–H3": 1.12, "C1–H4": 1.1, "C1–N5": 1.46, "N5–C6": 1.33, "C6–H7": 1.1, "C6–H9": 1.1}, "bader_charge_e": -0.89, "bader_charges_e": {"C1": 0.28, "H2": -0.01, "H3": -0.04, "H4": 0.01, "N5": -1.17, "C6": 0.47, "H7": 0.03, "H8": -0.46, "H9": -0.01}, "work_function_eV": {"clean": 2.93, "with_it": 2.84}, "d_band_centre_of_the_bonded_atoms_when_clean_eV": 1.38, "largest_move_of_a_slab_atom_Å": 0.19, "wavenumbers_cm-1": "599i 67 101 156 178 229 257 383 495 636 684 935 948 1045 1052 1079 1198 1303 1355 1422 1444 1468 2700 2907 2943 2953 3046", "structure_Å": "C1 0.00 0.00 2.61; H2 0.70 -0.81 2.34; H3 -1.03 -0.23 2.23; H4 -0.09 0.02 3.71; N5 0.46 1.28 2.07; C6 -0.27 2.31 2.51; H7 -0.91 2.21 3.39; H8 -1.88 2.30 1.46; H9 0.10 3.32 2.28; Sc(s) 1.65 1.17 0.16; Sc(s) -1.22 3.71 0.09"}}, "run_times": ["a search for a fragment's poses with the learned potential PET-MAD (73 atoms): 431 s on 16 vCPUs (AMD EPYC).", "a search for a step's saddles with the learned potential PET-MAD (73 atoms): 1,071 s on 16 vCPUs (AMD EPYC).", "rev-vdW-DF2 search for a saddle and its ends in our DFT code, with the learned potential PET-MAD choosing the steps (73 atoms): 853 s on 16 vCPUs (AMD EPYC).", "rev-vdW-DF2 relaxation of a slab in our DFT code (64 atoms): 66 s on 16 vCPUs (Intel Xeon).", "rev-vdW-DF2 single point on a slab in our DFT code, with a search for lower electronic states, 3 runs (64 to 73 atoms): 26 to 691 s each on 16 vCPUs (AMD EPYC, Intel Xeon).", "r²SCAN+rVV10 single point on a slab in our DFT code, with a search for lower electronic states, 2 runs (64 to 73 atoms): 99 to 111 s each on 16 vCPUs (AMD EPYC).", "optB88-vdW single point on a slab in our DFT code, with a search for lower electronic states, 2 runs (64 to 73 atoms): 34 to 92 s each on 16 vCPUs (AMD EPYC, Intel Xeon).", "RPBE single point on a slab in our DFT code, with a search for lower electronic states, 2 runs (64 to 73 atoms): 40 to 48 s each on 16 vCPUs (AMD EPYC, Intel Xeon).", "searches for saddles and their ends with a learned potential, and not DFT (73 atoms): 26 s on one shared H100.", "rev-vdW-DF2 force constants of an adsorbate by finite differences in our DFT code, 2 runs (73 atoms): 369 to 386 s each on 16 vCPUs (AMD EPYC, Intel Xeon)."]}